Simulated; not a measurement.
{"formula": "Pb2InGeS5", "space_group": "Cmc2_1", "property": "electric field gradients and quadrupole couplings", "method": {"name": "r²SCAN", "program": "dft", "known_error": "In our tests on 74 crystals, 83 quadrupole couplings of various elements lay typically 10% from the measured ones, and within 25% four times in five, though small ones can be far off."}, "notes": ["The gradients are for atoms at rest. Vzz is the tensor's principal value of largest size. A coupling is the size of eQVzz/h, for the isotope's tabulated quadrupole moment Q (Stone, IAEA, INDC(NDS)-0833, 2021). A site's number counts its element's sites in the structure's order.", "Spin–orbit coupling is left out, which can move the gradients at and beside Pb and In. In our tests it moved some heavy elements' by next to nothing, and Bi's in Bi₂Se₃ by over half.", "We haven't compared a gradient at Pb1 and Pb2 with measurement, so the known error doesn't cover it."], "caution": "Some of these results are doubtful; see the notes after them.", "structure": {"cell": {"a": 4.125, "b": 17.227, "c": 12.044}, "sites": [["Pb", "4a", 0, 0.1197, 0], ["Pb", "4a", 0, 0.1331, 0.3517], ["In", "4a", 0, 0.2037, 0.6993], ["Ge", "4a", 0, 0.4414, 0.1076], ["S", "4a", 0, 0.0444, 0.6936], ["S", "4a", 0, 0.2969, 0.341], ["S", "4a", 0, 0.3144, 0.0478], ["S", "4a", 0, 0.3512, 0.6869], ["S", "4a", 0, 0.4932, 0.4483]], "relaxed_in": "r²SCAN", "starting_structure": "a calculated one from the Alexandria database"}, "values": {"sites": {"Pb1": {"Vzz_1e21_V_per_m2": 18.4, "asymmetry": 0.1}, "Pb2": {"Vzz_1e21_V_per_m2": -15.6, "asymmetry": 0.37}, "In": {"Vzz_1e21_V_per_m2": -5.19, "asymmetry": 0.99, "isotope": "115In", "quadrupole_coupling_size_MHz": 97.0, "highest_NQR_line_MHz": 14.8}, "Ge": {"Vzz_1e21_V_per_m2": -7.01, "asymmetry": 0.24, "isotope": "73Ge", "quadrupole_coupling_size_MHz": 33.2, "highest_NQR_line_MHz": 5.51}, "S1": {"Vzz_1e21_V_per_m2": 14.3, "asymmetry": 0.26, "isotope": "33S", "quadrupole_coupling_size_MHz": 24.1, "highest_NQR_line_MHz": 12.2}, "S2": {"Vzz_1e21_V_per_m2": 5.35, "asymmetry": 0.13, "isotope": "33S", "quadrupole_coupling_size_MHz": 8.98, "highest_NQR_line_MHz": 4.51}, "S3": {"Vzz_1e21_V_per_m2": 6.04, "asymmetry": 0.74, "isotope": "33S", "quadrupole_coupling_size_MHz": 10.1, "highest_NQR_line_MHz": 5.51}, "S4": {"Vzz_1e21_V_per_m2": 1.81, "asymmetry": 0.48, "isotope": "33S", "quadrupole_coupling_size_MHz": 3.03, "highest_NQR_line_MHz": 1.57}, "S5": {"Vzz_1e21_V_per_m2": 9.67, "asymmetry": 0.09, "isotope": "33S", "quadrupole_coupling_size_MHz": 16.2, "highest_NQR_line_MHz": 8.12}}}, "ground_state": {"method": "r²SCAN", "program": "dft", "energy_above_hull_meV_per_atom": 60, "magnetic_order": "none"}, "notes_on_the_results": {"notes": ["By Löwdin's projections, In's p orbital along the axis of Vzz holds 0.51 electrons, and the two across it 0.50 each on average. These counts move charge from anions to cations, so they compare only between sites with like neighbours, and to about 0.03 electron. In our tests an imbalance of under 0.2 electron followed the gradient poorly.", "At Pb1, Pb2, Ge, S1, S2, S3, S4 and S5, a coarser mesh of k-points may change the gradient by up to a quarter, or by 0.04 × 10²¹ V/m² where it is small.", "Where the asymmetry is near 1, Vzz's sign and axis say little.", "The remaining notes are on the crystal's structure and ground state.", "Spin–orbit coupling takes the ground state's density of states at the Fermi level from 0.12 to 0.19 per eV per atom."]}, "run_times": {"this_property": ["r²SCAN single point with electric field gradients, 2 runs (18 atoms): 30 s (192 k-points) and 59 s (540 k-points) on 16 vCPUs (Intel Xeon).", "r²SCAN single point (18 atoms, 192 k-points): 43 s on 16 vCPUs (Intel Xeon).", "Together these used 35 vCPU-minutes."]}}